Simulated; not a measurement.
{"formula": "TiVMn2", "space_group": "P4/mmm", "property": "magnetic moments under pressure", "method": {"name": "r²SCAN, from cells of slightly less and more volume with the shape and atoms relaxed, at 0 K", "program": "dft", "known_error": "In our tests of r²SCAN on three strongly magnetic metals, the net moment's fall with pressure was within 12% of the measured one in two of them, but three times too small in YFe₂, and in 29 crystals whose d ln m/d ln V was 1 or more, another meta-GGA found no magnetic order in half, and typically differed by a factor of two in the rest."}, "notes": ["The remaining notes are on the crystal's structure and ground state.", "r²SCAN can give a metal moments that are too large, or that the real one lacks, and can choose the wrong order."], "values": {"log_moment_slope_with_log_volume": null, "hydrostatic_bulk_modulus_GPa": null}, "structure": {"cell": {"a": 2.973, "c": 6.077}, "sites": [["Ti", "1a", 0, 0, 0], ["V", "1b", 0, 0, 0.5], ["Mn", "2h", 0.5, 0.5, 0.2622]], "relaxed_in": "r²SCAN", "starting_structure": "a calculated one from the Open Quantum Materials Database"}, "ground_state": {"method": "r²SCAN", "program": "dft", "energy_above_hull_meV_per_atom": 6, "magnetic_order": "ferrimagnetic"}, "notes_on_the_results": {"notes": ["Under pressure the cell has a strain that costs next to nothing, so no slope is given."]}, "run_times": {"this_property": ["r²SCAN relaxation in a fixed cell, 3 runs (4 atoms, 3,872 k-points, spin-polarised): from 11 s (1 step) to 21 s (3 steps) on 16 vCPUs (AMD EPYC), summing to 48 s."]}}